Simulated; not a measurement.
{"formula": "Na3GaP2", "space_group": "Ibam", "property": "spin–orbit splittings at the band edges", "method": {"name": "r²SCAN with spin–orbit coupling", "program": "dft", "known_error": "In our tests on 11 semiconductors with no atom heavier than tellurium, r²SCAN's split-off energies were typically 5% under the measured ones (in Carrier and Wei, arXiv:cond-mat/0403409), while its gaps are usually too narrow, and its spin splittings have had only one test against measurement (Sakano et al., arXiv:1205.3005)."}, "notes": ["The bands, and so the gap, were made self-consistent with spin–orbit coupling, with no atom moved.", "The crystal has an inversion, which with time reversal keeps every level twofold, so no band's spins are split.", "Coordinates of k are in the reciprocal axes of the conventional cell.", "The remaining notes are on the crystal's structure and ground state.", "The gap in r²SCAN is typically 20 to 30% too narrow, by our tests."], "values": {"r²SCAN_gap_without_the_coupling_eV": 1.47, "r²SCAN_gap_with_the_coupling_eV": 1.47, "valence_top_at": "near k = (0, 0, 0.5)", "conduction_bottom_at": "near k = (0, 1, 0.24)", "valence_spin_splitting_meV": 0, "valence_spin_splitting_coefficient_α_eV_Å": 0, "conduction_spin_splitting_meV": 0, "conduction_spin_splitting_coefficient_α_eV_Å": 0}, "structure": {"cell": {"a": 6.746, "b": 13.023, "c": 6.162}, "sites": [["Na", "4a", 0, 0, 0.25], ["Na", "8j", 0.1881, 0.3117, 0], ["Ga", "4b", 0.5, 0, 0.25], ["P", "8j", 0.1991, 0.601, 0]], "relaxed_in": "r²SCAN", "starting_structure": "a calculated one, made by putting other elements into a structure from the Materials Project or the Crystallography Open Database and relaxing it with the learned potential PET-OMat"}, "ground_state": {"method": "r²SCAN", "program": "dft", "energy_above_hull_meV_per_atom": 0, "magnetic_order": "none"}, "notes_on_the_results": {"notes": ["Without the coupling, neither edge is a threefold level that lies clear of the other bands, so no split-off energy is given."]}, "run_times": {"this_property": ["r²SCAN+SOC single point with band energies (12 atoms, 32 k-points, with a search for the band edges over many further k-points): 9 s on 16 vCPUs (AMD EPYC)."]}}